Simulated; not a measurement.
{"property": "migration barrier of a dopant or an impurity", "host": "Ge", "host_structure": "diamond-cubic", "guest": "In", "defect": "interstitial In", "charge": 1, "unpaired_electrons": 0, "choice_of_charge": "A rough first look in r²SCAN tried the charges +3 and +1. This one was taken as the lowest of those over part of the gap. It needn't be the stable one at a given Fermi level.", "definition": "The highest point of the lowest path that was found on which the guest can travel without end in at least one direction, counted from the defect's lowest form (a form is a relaxed local minimum), at a fixed charge and spin. As for diffusion in equilibrium, the path needn't pass through that form, though a guest that starts there has to get out of it first. The guest may take a host atom's site while that atom stays beside it (within 3.3 Å for the lowest form, unless the path has a lower one, and about 4.7 Å on the way, or 0.3 Å more in the larger cell). It leaves out the energy to form the defect, and any trapping at others.", "method": "Plane-wave PAW DFT in our DFT code, on the host's r²SCAN lattice, with the supercell fixed and all atoms free. Forms were relaxed from many starts and joined by climbing-image elastic bands, in r²SCAN at 420 eV, in 64 sites with 2×2×2 k-points. The search then went on from its low forms and hops in 216 sites with one mean-value k-point. In all it took 123 relaxations and 105 bands in r²SCAN. r²SCAN's barrier is from single points on the deciding structures, at 520 eV with 2×2×2 k-points. HSE06's adds to each of those the change from r²SCAN to HSE06 in the 64-site cell, where both relaxed the forms and the bands. HSE06 had no search of its own. The barrier has no spin polarisation. Single points at 420 eV, with the searches' k-points, then tested the lowest form and the highest saddle against r²SCAN's triplet and, if that lay under 2.5 eV above, against a start with opposite spins. Warnings about magnetism can come from those. A charged cell has a uniform background, and no correction, which would nearly cancel in a barrier. There is no zero-point, thermal, spin–orbit or added dispersion term.", "known_errors": "Against measured barriers of interstitials, r²SCAN missed 13 in covalent semiconductors, mostly silicon, by 0.11 eV on average (at worst 0.75 too low); 5 of H, Li and He in TiO₂, SnO₂ and In₂O₃ by 0.42 eV on average (at worst 1.15 too low); and 10 loosely measured ones, most in nitrides, by 0.43 eV on average (at worst 1.15 too low). HSE06 did about as well. None was of a halogen or in HfO₂, ZrO₂ or Al₂O₃, and a measured barrier can include trapping or be along a harder direction. The search can miss a lower form or path. A second one, with other random starts and twice the effort, moved 3 of 97 barriers by over 0.1 eV. VASP, on the same structures, came within 0.02 eV of 18 r²SCAN barriers of closed-shell defects in hosts with a gap, on average, and 0.11 at worst.", "migration_barrier_eV": {"r2SCAN": 1.23, "HSE06": 1.34}, "r2SCAN_barrier_is_for_travel": "in all three dimensions, to within about 0.05 eV", "directions": {"about": "These are r²SCAN's as relaxed, and those by extent count from form A. Directions and planes are in the conventional cell, and stand for their equivalents, which together may span more dimensions than one path does. All but the lowest had a lighter search, and so are upper bounds.", "r2SCAN_barriers_by_extent_of_travel_eV": {"in all three dimensions": 1.2}, "if_it_never_rests_on_a_host_site": {"r2SCAN_barrier_eV": 1.18, "from_a_form_whose_r2SCAN_energy_is_eV": 0.37, "which_is": "In between the sites. Nearest to the guest are 4 Ge at 2.68 Å and 6 Ge at 2.92 to 2.93 Å."}}, "path": {"about": "Structures and energies here are r²SCAN's as relaxed, before the final single points, and energies count from form A. A letter stands for all of a form's copies by symmetry, and a hop may be taken either way. Up to five of the lowest forms are listed, with those on the path. Other atoms than those named may lie well off their sites.", "forms": {"A": {"r2SCAN_energy_eV": 0.0, "is": "In 0.4 Å from a site of Ge, with a displaced Ge atom 2.6 Å from it. Nearest to the guest are 2 Ge at 2.49 to 2.57 Å and 3 Ge at 2.77 Å."}, "B": {"r2SCAN_energy_eV": 0.15, "is": "In on a site of Ge, with a displaced Ge atom 2.8 Å from it. Nearest to the guest are 2 Ge at 2.54 Å and 3 Ge at 2.74 to 2.81 Å."}, "C": {"r2SCAN_energy_eV": 0.37, "is": "In between the sites. Nearest to the guest are 4 Ge at 2.68 Å and 6 Ge at 2.92 to 2.93 Å."}}, "hops": [{"hop": 1, "between": ["A", "B"], "largest_moves": "Ge by 2.2 Å", "r2SCAN_energies_along_it_eV": [0.0, 0.34, 1.25, 0.7, 0.26, 0.16], "is_the_highest": true}, {"hop": 2, "between": ["A", "A"], "largest_moves": "Ge by 1.6 Å, Ge by 1.6 Å and In by 1.6 Å", "r2SCAN_energies_along_it_eV": [0.01, 0.1, 0.44, 0.62, 0.44, 0.1, 0.01]}], "a_sequence_of_hops_that_repeats": [1, 1, 2], "at_the_highest_saddle": "Nearest to the guest are 3 Ge at 2.50 to 2.60 Å and 2 Ge at 2.91 to 2.92 Å."}, "other_spins_with_energies_over_this_lowest_form": [{"unpaired_electrons": 2, "lowest_form_eV": {"r2SCAN_in_the_smaller_cell": 0.79}, "top_of_its_path_eV": {"r2SCAN_in_the_smaller_cell": 1.25}}], "r2SCAN_as_relaxed_by_sites_in_the_supercell_eV": {"64": 1.17, "216": 1.2, "64, for the larger cell's form and saddle": 1.17}, "structures": {"about": "The cells are the host's r²SCAN ones. The atoms are those within 4.5 Å of the guest, in Å from it, as r²SCAN relaxed them. The saddle needn't lie beside the lowest form.", "space_group": "Fd-3m (227)", "conventional_cell_ang": [[5.675, 0.0, 0.0], [0.0, 5.675, 0.0], [0.0, 0.0, 5.675]], "supercell_ang": [[0.0, -17.025, 0.0], [-17.025, 0.0, 0.0], [0.0, 0.0, -17.025]], "lowest_form": ["In 0.00 0.00 0.00", "Ge -1.44 -1.44 -1.44", "Ge 1.48 1.49 1.48", "Ge 1.75 -1.23 1.75", "Ge 1.75 1.76 -1.24", "Ge -1.24 1.76 1.75", "Ge -2.68 -2.67 0.25", "Ge -2.67 0.26 -2.67", "Ge 0.25 -2.67 -2.68", "Ge 0.25 -2.60 3.12", "Ge 3.12 -2.60 0.24", "Ge -2.60 0.25 3.12", "Ge 3.12 0.25 -2.61", "Ge 0.25 3.13 -2.60", "Ge -2.60 3.13 0.24", "Ge -1.16 -4.00 1.66", "Ge 1.67 -4.00 -1.17", "Ge -4.01 -1.16 1.66", "Ge 1.67 -1.16 -4.01", "Ge -4.01 1.67 -1.17", "Ge -1.16 1.67 -4.01"], "highest_saddle": ["In 0.00 0.00 0.00", "Ge -1.52 -1.29 1.52", "Ge 0.71 2.36 -0.70", "Ge 1.67 -1.11 -1.65", "Ge -1.52 1.80 -1.70", "Ge 1.70 1.82 1.53", "Ge 0.13 -2.55 2.80", "Ge -2.79 -2.56 -0.11", "Ge 0.14 -2.48 -2.98", "Ge 2.99 -2.49 -0.12", "Ge -2.77 0.37 2.78", "Ge -2.83 0.28 -3.06", "Ge 3.07 0.28 2.83", "Ge -2.76 3.23 -0.15", "Ge 3.01 0.40 -3.00", "Ge 0.15 3.24 2.79", "Ge -1.29 -3.89 -1.54", "Ge 1.55 -3.89 1.30"]}, "warnings_in_any_run_including_those_set_aside": {"cutoff_below_recommended": "The cutoff of 420 eV is below the recommended 500 eV.", "neb_end_point": "The last end point has a residual force of 0.0797 eV/Å, so the barrier from this end point is underestimated.", "lost_moment": "An atom or the cell lost its initial magnetic moment.", "changed_spin": "The magnetic moment of an atom or the cell changed by 0.1 Bohr magnetons between two SCF runs.", "neb_electronic_states": "The barrier may be based on energies from two different electronic states."}, "run_times": ["a first look at one charge, with several r²SCAN relaxations side by side, in our DFT code (65 atoms): 501 s on 16 vCPUs (AMD EPYC).", "a stretch of the search, which is many r²SCAN relaxations and elastic bands, in our DFT code, 4 runs (65 atoms): 2,765 to 6,266 s each on 16 vCPUs (AMD EPYC).", "r²SCAN single point, in our DFT code, 6 runs (65 atoms): 32 to 79 s each on 16 vCPUs (AMD EPYC).", "a stretch of the search, which is many r²SCAN relaxations and elastic bands, in our DFT code, 5 runs (65 to 217 atoms): 1,832 to 7,227 s each on 32 vCPUs (AMD EPYC).", "r²SCAN single point, at the higher cutoff and on the finer mesh, in our DFT code, 4 runs (217 atoms): 565 to 690 s each on 16 vCPUs (AMD EPYC).", "relaxations in r²SCAN and then in HSE06, in our DFT code, 2 runs (65 atoms): 320 to 324 s each on 16 vCPUs (AMD EPYC).", "elastic bands in r²SCAN and then in HSE06, with their ends' relaxations, in our DFT code, 2 runs (65 atoms): 1,391 to 2,142 s each on 16 vCPUs (AMD EPYC).", "HSE06 single point, in our DFT code (65 atoms): 278 s on 16 vCPUs (AMD EPYC).", "r²SCAN single points that test a closed shell against spin-polarised states, in our DFT code (217 atoms): 834 s on 32 vCPUs (AMD EPYC).", "r²SCAN and HSE06 single points that test a closed shell against spin-polarised states, in our DFT code, 2 runs (65 atoms): 2,003 to 2,141 s each on 16 vCPUs (AMD EPYC)."]}